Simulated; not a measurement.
{"formula": "InGaS2", "space_group": "I4/mcm", "property": "Seebeck coefficient against doping and temperature", "of": {"carriers": "electrons"}, "method": {"name": "Boltzmann equation at a constant relaxation time, on HSE06's bands with spin–orbit coupling, as our own script fitted them to its levels and r²SCAN's", "program": "The DFT code and BoltzTraP2 26.3.1", "known_error": "In our tests on five undoped semimetals at 300 K, it had the wrong sign in two, and missed the measured coefficients by 8 to 79 μV/K, while it gave another, Fe₂VAl, a false gap of about 1 eV. In later tests with the DFT code on ScAs and WSi₂, whose bands overlap by over 1 eV, it had the right signs, and missed their small coefficients by up to 7 μV/K. Our only test on a doped crystal whose bands overlap by over 0.1 eV in r²SCAN was Cu₃SbSe₄, which is really a semiconductor, and there it missed measured coefficients by up to 370 μV/K."}, "notes": ["BoltzTraP2 interpolated the bands from 318 k-points that symmetry leaves distinct, and misses further points near the edges by about 1 meV.", "The undoped values hang on the gap, and the coefficient above all on the assumption that electrons and holes have the same relaxation time.", "Each mass is that of one parabolic band with as many electrons and the same conductivity or Seebeck coefficient. Those are of the electrons alone, and count the undoped crystal's own among them.", "The values without an axis are for grains of all orientations side by side.", "While one sign of carrier conducts, the coefficient depends on how the relaxation time changes with energy, and not on its length. The second set of values has scattering in proportion to the density of states, which in doped crystals missed measurements by more, nearly always falling short, and sometimes had the wrong sign.", "Doping only moves the Fermi level in the static crystal's bands, which is crude at 10²¹ per cm³. Phonon drag and polarons are left out, and whether the crystal can be so doped or so heated isn't calculated."], "caution": "Some of these results are doubtful; see the notes after them.", "structure": {"cell": {"a": 7.892, "c": 5.907}, "sites": [["In", "4c", 0, 0, 0], ["Ga", "4b", 0, 0.5, 0.25], ["S", "8h", 0.156, 0.656, 0]], "relaxed_in": "r²SCAN", "starting_structure": "a calculated one from the Alexandria database"}, "values": {"net_doping_per_cm3": [1e+18, 1e+19, 1e+20, 1e+21], "seebeck_coefficient_microvolt_per_K": {"300 K": [-59, -93, -31, null], "600 K": [-25, -63, -61, null], "900 K": [-17, -38, -85, null]}, "seebeck_coefficient_with_scattering_by_density_of_states_microvolt_per_K": {"300 K": [-103, -67, -12, null], "600 K": [-97, -86, -26, null], "900 K": [-90, -86, -41, null]}, "seebeck_coefficient_by_axis_microvolt_per_K": {"a": {"300 K": [81, -67, -31, null], "600 K": [91, 28, -61, null], "900 K": [89, 59, -77, null]}, "c": {"300 K": [-112, -100, -31, null], "600 K": [-69, -91, -62, null], "900 K": [-56, -71, -87, null]}}, "conductivity_over_relaxation_time_1e18_per_ohm_m_s": {"300 K": [1.4, 2.6, 18, null], "600 K": [4.1, 4.6, 18, null], "900 K": [7.8, 8.1, 18, null]}, "conductivity_over_relaxation_time_by_axis_1e18_per_ohm_m_s": {"a": {"300 K": [0.58, 0.76, 5.4, null], "600 K": [1.7, 1.6, 5.3, null], "900 K": [3.1, 3.1, 5.3, null]}, "c": {"300 K": [3.1, 6.4, 45, null], "600 K": [8.9, 11, 44, null], "900 K": [17, 18, 44, null]}}, "undoped_seebeck_coefficient_microvolt_per_K": {"300 K": -44, "600 K": -20, "900 K": -15}, "undoped_seebeck_coefficient_with_scattering_by_density_of_states_microvolt_per_K": {"300 K": -107, "600 K": -98, "900 K": -91}, "undoped_seebeck_coefficient_by_axis_microvolt_per_K": {"a": {"300 K": 104, "600 K": 98, "900 K": 92}, "c": {"300 K": -106, "600 K": -65, "900 K": -54}}, "undoped_conductivity_over_relaxation_time_1e18_per_ohm_m_s": {"300 K": 1.4, "600 K": 4.1, "900 K": 7.8}, "undoped_conductivity_over_relaxation_time_by_axis_1e18_per_ohm_m_s": {"a": {"300 K": 0.61, "600 K": 1.7, "900 K": 3.1}, "c": {"300 K": 2.9, "600 K": 8.8, "900 K": 17}}, "undoped_carriers_of_each_sign_per_cm3": {"300 K": 4.2e+18, "600 K": 1.3e+19, "900 K": 2.8e+19}, "fermi_level_above_the_conduction_band_bottom_eV": {"300 K": [0.04, 0.09, 0.35, null], "600 K": [0.08, 0.1, 0.34, null], "900 K": [0.12, 0.14, 0.33, null]}, "conductivity_mass_in_electron_masses": {"300 K": [0.11, 0.12, 0.15, null], "600 K": [0.13, 0.13, 0.15, null], "900 K": [0.14, 0.14, 0.16, null]}, "seebeck_mass_in_electron_masses": {"300 K": [0.18, 0.19, 0.22, null], "600 K": [0.19, 0.2, 0.23, null], "900 K": [0.21, 0.21, 0.23, null]}, "highest_power_factor_over_relaxation_time_1e10_W_per_m_K2_s": {"300 K": 2.5, "600 K": 7.0, "900 K": 14}, "doping_at_that_power_factor_per_cm3": {"300 K": 2e+19, "600 K": 7e+19, "900 K": 2e+20}, "seebeck_coefficient_at_that_power_factor_microvolt_per_K": {"300 K": -80, "600 K": -73, "900 K": -72}, "gap_of_these_bands_eV": 0.0}, "ground_state": {"method": "r²SCAN", "program": "dft", "energy_above_hull_meV_per_atom": 19, "magnetic_order": "none"}, "notes_on_the_results": {"notes": ["The bands are r²SCAN's, corrected by a fit to HSE06's own levels at 51 k-points. Near the edges the fit misses a point that is left out of it by about 6 meV, on average.", "The bands have next to no gap or overlap, against an overlap of 0.22 eV in r²SCAN with spin–orbit coupling. A narrow gap or an overlap can change much with the method, and these results with it. HSE06 was made self-consistent on a thin k-mesh, which can widen a narrow gap by about 0.05 eV.", "Within 0.3 eV of their bottom, the conduction bands have minima at the zone-boundary point k = (1, 0, 0) (one valley). Here k is in the reciprocal axes of the conventional cell. Valleys with a barrier of under 15 meV between them count as one.", "If the real crystal has a gap, even HSE06 may leave it too narrow or closed, since the structure was relaxed without one, which can move the bonds that set it.", "The undoped crystal's own electrons and holes change the coefficient by 10 μV/K or more up to 10¹⁹ per cm³ at 300 K, up to 10¹⁹ at 600 K and up to 10¹⁹ at 900 K, and the second set's often at heavier doping and lower temperature too. Those values hang on the gap, and on giving electrons and holes the same relaxation time.", "A null Seebeck coefficient at one doping is where the Fermi level would lie over 0.5 eV beyond the gap, which wasn't calculated.", "The highest power factor is sought among the dopings of 10¹⁷ to 10²¹ per cm³ that give the coefficient the carriers' own sign, and leave the Fermi level within 0.5 eV of the gap. At 300, 600 and 900 K its coefficient is under 100 μV/K in size, so the carriers' own conduction of heat would leave a poor thermoelectric."]}, "run_times": {"this_property": ["r²SCAN+SOC single point with band energies, 8 runs (8 atoms, 7×7×7 k-mesh): from 6 s (bands at 6 k-points) to 25 s (bands at 150 k-points) on 16 vCPUs (AMD EPYC), summing to 2.2 min.", "Gaussian-process model of a hybrid's correction to the bands, 3 runs: 1 to 2 s each on 4 vCPUs (Intel Xeon), summing to 5 s.", "HSE06+SOC single point with band energies, 2 runs (8 atoms, 3×3×3 k-mesh, light settings): 54 s (bands at 20 k-points) and 69 s (bands at 25 k-points) on 16 vCPUs (AMD EPYC).", "BoltzTraP2, band interpolation and Boltzmann transport (8 atoms, 3 bands, 318 irreducible k-points): 9 s on 4 vCPUs (Intel Xeon).", "BoltzTraP2, band interpolation and search for valleys (8 atoms, 3 bands, 318 irreducible k-points): 8 s on 4 vCPUs (Intel Xeon).", "Together these used 70 vCPU-minutes."]}}